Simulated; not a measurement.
{"formula": "Sr2NdCu2NbO8", "space_group": "I4/mcm", "property": "surface energy and band edges", "of": {"face": "(1 1 2)", "terminations": ["half a plane of Sr, with 2 O at 0.73 Å beneath it as cut", "Cu2O2, with half a plane of Sr at 0.22 Å and 2 O at 0.72 Å beneath it as cut"]}, "method": {"name": "r²SCAN on a slab", "program": "our DFT code"}, "notes": ["The cut isn't flat, but goes round some atoms.", "The cut breaks 16.7 Sr–O (2.73 to 2.79 Å), 4.2 Cu–O (1.94 Å), 4.2 Nd–O (2.47 to 2.49 Å) and 2.1 Nb–O (2.00 Å) bonds per nm², for the two new faces together.", "The slab's two sides differ, so its energy and stress are their means, and any pair of numbers is in the order of the terminations.", "The slab is bare and stoichiometric. A learned potential (PET-OMat) chose its cut.", "The remaining notes are on the crystal's structure and ground state.", "Nd is calculated as trivalent, with its 4f electrons held in the core, so their moment and levels are left out. Its PAW file is pslibrary's, regenerated with an added f projector that was set by agreement with VASP.", "r²SCAN can choose the wrong magnetic order, or give one to a crystal that really has none."], "caution": "Some of these results are doubtful; see the notes after them.", "values": {"mean_surface_energy_J_per_m2": null, "ionisation_energy_eV": null, "electron_affinity_eV": null}, "structure": {"cell": {"a": 5.487, "c": 23.42}, "sites": [["Sr", "8g", 0, 0.5, 0.099], ["Nd", "4b", 0, 0.5, 0.25], ["Cu", "8f", 0, 0, 0.1779], ["Nb", "4c", 0, 0, 0], ["O", "8f", 0, 0, 0.0832], ["O", "8h", 0.1852, 0.6852, 0], ["O", "16l", 0.2484, 0.7484, 0.3162]], "relaxed_in": "r²SCAN", "starting_structure": "a calculated one from the Open Quantum Materials Database", "slab": {"atoms": 140, "thickness_A": 18.4, "surface_cell": {"a": 7.76, "b": 12.34, "gamma": 90.0}}}, "ground_state": {"method": "r²SCAN", "program": "our DFT code", "energy_above_hull_meV_per_atom": 0, "magnetic_order_without_4f_moments": "antiferromagnetic"}, "notes_on_the_results": {"notes": ["As cut, the slab has an electric field inside, from a polar cut or from charge that passes between its sides, and it wasn't relaxed. Another termination of this face needn't have one. Such a field tilts a slab's levels, and makes its energy depend on its thickness. So its figures are unreliable, and none is given as a value.", "The remaining notes are on the crystal's structure and ground state.", "Without a U, the gap in r²SCAN of a compound with moments on an open d shell can be several times too narrow."], "on_the_method": {"known_error": "None applies, since it gives no value."}}, "run_times": {"this_property": ["The learned potential PET-OMat, first guess at the structure, which DFT may not use (28 atoms): 9 s on 4 vCPUs (AMD EPYC).", "The learned potential PET-OMat, screening and relaxations of candidate slabs, 6 runs: from 89 s (at most 96 atoms, 1 face) to 5.4 min (at most 200 atoms, 6 faces) on 16 vCPUs, summing to 18 min.", "Our DFT code, r²SCAN relaxation in a fixed cell, 4 runs (6 k-points, spin-polarised, cell with vacuum): from 2.4 min (84 atoms, 7 steps) to 5.7 min (168 atoms, 7 steps) on 16 vCPUs (AMD EPYC), summing to 17 min.", "Our DFT code, r²SCAN single point, 20 runs (spin-polarised): from 33 s (28 atoms, 126 k-points) to 8.8 min (140 atoms, 12 k-points, cell with vacuum) on 16 vCPUs (AMD EPYC), summing to 71 min.", "Our DFT code, r²SCAN single point, 2 runs (140 atoms, spin-polarised, cell with vacuum): 12 min (35 k-points) and 23 min (40 k-points) on 32 vCPUs (Intel Xeon).", "Our DFT code, r²SCAN single point with band energies, 3 runs (spin-polarised): from 11 s (28 atoms, 64 k-points, bands at 1 k-point) to 13 min (168 atoms, 8 k-points, bands at 17 k-points, cell with vacuum) on 16 vCPUs (AMD EPYC), summing to 21 min.", "Our DFT code, r²SCAN single point with band energies (28 atoms, 25 k-points, bands at 1 k-point, spin-polarised): 16 s on 4 vCPUs (AMD EPYC).", "Our DFT code, HSE06 single point with band energies (28 atoms, 25 k-points, bands at 3 k-points, spin-polarised): 9.9 min on 16 vCPUs (AMD EPYC).", "Our DFT code, HSE06 single point (112 atoms, 3 k-points, spin-polarised, cell with vacuum): 5.0 h on 32 vCPUs (Intel Xeon).", "Together these used 215 vCPU-hours.", "These runs were for 6 cuts of its faces together."]}}